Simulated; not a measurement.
{"formula": "Mg8Rh2Ir", "space_group": "C2/m", "property": "Bader charges", "method": {"name": "r²SCAN, with Bader's analysis of the density", "program": "our DFT code", "known_error": "In our tests on over 100 crystals, our DFT code's and VASP's mean charges of an element differed by 0.01 e in the median, and by about 0.3 e at most, in perchlorates, where our DFT code's match a calculation with all the electrons."}, "notes": ["Sites are numbered by element in the order of the structure's list, and are given only where an element's atoms differ by 0.05 e or more.", "A Bader charge is not an oxidation state: in a salt it's usually smaller, and in an alloy it also counts how the atoms share the space.", "Our own script averages the atoms' charges, and gives any maximum of the density on a bond between two like atoms of a non-metal or metalloid to those atoms.", "Electrons between the atoms, as in an electride, count as an atom's unless the density has a maximum there.", "The values leave out spin–orbit coupling."], "values": {"mean_charges_e": {"Mg": 1.48, "Rh": -3.71, "Ir": -4.43}, "charges_of_unlike_sites_e": {"Mg1": 1.5, "Mg2": 1.47, "Mg3": 1.53, "Mg4": 1.43}, "mean_basin_volumes_Å3": {"Mg": 6.6, "Rh": 43.2, "Ir": 49.5}}, "structure": {"cell": {"a": 13.839, "b": 4.454, "c": 6.948, "beta": 118.31}, "sites": [["Mg", "4i", 0.1202, 0, 0.4427], ["Mg", "4i", 0.172, 0, 0.9097], ["Mg", "4i", 0.3532, 0, 0.8007], ["Mg", "4i", 0.4667, 0, 0.2746], ["Rh", "4i", 0.2886, 0, 0.3439], ["Ir", "2a", 0, 0, 0]], "relaxed_in": "r²SCAN", "starting_structure": "a calculated one from the Alexandria database"}, "ground_state": {"method": "r²SCAN", "program": "our DFT code", "energy_above_hull_meV_per_atom": 30, "magnetic_order": "none"}, "run_times": {"this_property": ["Our DFT code, r²SCAN single point with Bader charges (11 atoms, 480 k-points): 16 s on 16 vCPUs (AMD EPYC)."]}}